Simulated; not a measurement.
{"conductor": "Ta (bcc)", "boundary": "Σ11 (332)[1-10] symmetric tilt boundary", "disorientation_deg": 50.5, "series": ["The resistance of grain boundaries in Ta (bcc): symmetric tilt about [1-10]", "The resistance of grain boundaries in Ta (bcc): the misorientation of the (113) twin, on other planes through [1-10]", "The resistance of the Σ11 (332)[1-10] symmetric tilt boundary in cubic conductors"], "method": "Landauer transmission at zero bias between two semi-infinite perfect crystals, from plane-wave PAW DFT in our DFT code, in r²SCAN, PBEsol, LAK (the meta-GGA of Lebeda, Aschebrock and Kümmel) and PBEsol+SOC (with spin–orbit coupling), all on one structure. The junction's potential comes from a slab of 70 atoms, with about 15 Å or more of each crystal, k-points that span 38 Å or more, a Gaussian smearing of 0.1 eV and no search for lower electronic states. Each crystal's potential comes from a bulk run of its own. The plane waves fade out smoothly around 330 eV in r²SCAN, 300 eV in PBEsol, 570 eV in LAK and 300 eV in PBEsol+SOC. The conductance per area, G, is averaged over the electrons' energies at 300 K, with the atoms at rest, and is summed over 287 inequivalent k-points in r²SCAN, which the program refined. With G₁ and G₂ the perfect crystals' ballistic conductances, the specific resistance is 1/G − (1/G₁ + 1/G₂)/2, a formula that takes the arriving electrons' directions to be randomised. 1 fΩ m² is 10⁻¹⁵ Ω m². In r²SCAN, PBEsol, LAK and PBEsol+SOC we left out the program's second self-consistent run, at 300 K and on refined k-points.", "structure_found_by": "The clean boundary is flat, ordered and at 0 K. 11,610 trials on interatomic potentials, ranked by the learned potential PET-MAD, proposed its forms. r²SCAN relaxed the best in a periodic bicrystal, whose boundaries are about 14 Å apart, and this is the lowest that ended soundly, or the simplest that ties with it. It was then set between two perfect crystals at r²SCAN's lattice, which were held at the offset of that bicrystal's grains, and r²SCAN relaxed the 20 Å between them again, in a slab with about 7 Å or more of each.", "tests": "On 15 ordered grain boundaries in 11 conductors, 25 Å of each crystal in the slab changed the resistance by at most 0.5%. Relaxing a region about 10 Å thicker around each of those boundaries changed its resistance by at most 2%. As a second code, SIESTA with TBtrans repeated 200 of our smaller ordered boundaries in PBEsol, on the same structures and by the same formula. Of those, 95 had a guest, and 183 were drawn at random. It gave no result on 2 more. Our DFT code's whole resistance differed from SIESTA's by a median 1.3%, and by at most 20%.", "lab_check": "This method missed its lab check. As a share of what measured polycrystals show for each boundary crossed, which is itself uncertain by up to twofold, the median resistance of clean coincidence boundaries was about 90% in Al, 20% in Cu and 20% in Ni. Against less certain measurements it was about 50% in Au and 80% in Mo. Aluminium's coherent twin resisted 9 times as much as in its one measurement, in each of two programs. Earlier studies by this method missed too, as real boundaries in bulk metals resisted more than the calculated ones.", "doubts": ["Some of these results are doubtful; see the notes after them."], "results": {"r²SCAN": {"specific_resistance_fOhm_m2": 0.74, "conductance_per_fOhm_m2": 0.756, "perfect_crystal's_ballistic_conductance_per_fOhm_m2": 1.72, "percent_of_channels_reflected": 56.0, "program's_estimate_of_the_k_sum's_error_in_the_conductance_percent": 0.8}, "PBEsol": {"specific_resistance_fOhm_m2": 0.677, "conductance_per_fOhm_m2": 0.8038, "perfect_crystal's_ballistic_conductance_per_fOhm_m2": 1.76, "percent_of_channels_reflected": 54.5, "program's_estimate_of_the_k_sum's_error_in_the_conductance_percent": 0.8}, "LAK": {"specific_resistance_fOhm_m2": 0.836, "conductance_per_fOhm_m2": 0.6908, "perfect_crystal's_ballistic_conductance_per_fOhm_m2": 1.63, "percent_of_channels_reflected": 57.7, "program's_estimate_of_the_k_sum's_error_in_the_conductance_percent": 0.7}, "PBEsol+SOC": {"specific_resistance_fOhm_m2": 0.686, "conductance_per_fOhm_m2": 0.7962, "perfect_crystal's_ballistic_conductance_per_fOhm_m2": 1.76, "percent_of_channels_reflected": 54.6, "program's_estimate_of_the_k_sum's_error_in_the_conductance_percent": 0.9}}, "range_across_methods_as_percent_of_their_mean": 21.5, "resistivity_that_one_such_boundary_across_a_line_every_10_nm_would_add_uOhm_cm": {"r²SCAN": 7.4, "PBEsol": 6.77, "LAK": 8.36, "PBEsol+SOC": 6.86}, "copper_calculated_likewise": {"boundary": "Σ5 (210)[001] symmetric tilt boundary", "specific_resistance_fOhm_m2": {"r²SCAN": 0.142, "PBEsol": 0.14, "LAK": 0.146}, "this_boundary's_over_that": {"r²SCAN": 5.2, "PBEsol": 4.8, "LAK": 5.7}}, "the_boundary": {"about": "In r²SCAN, for the clean boundary in the periodic bicrystal. A bond joins atoms within 3.99 Å. An atom is disturbed if its neighbours lie, as a root mean square, over a tenth of the shortest bond from their places in either grain.", "lattice_constants_A": [3.305, 3.305, 3.305], "energy_J_m2": 1.245, "excess_volume_A3_per_A2": 0.1, "repeat's_area_A2": 25.6, "the_boundary's_plane_is": "a glide plane", "disturbed_atoms_per_nm2": 23.4, "net_bonds_missing_per_nm2": 0.0, "shortest_distances_A": {"bicrystal": {"Ta–Ta": 2.62}, "bulk": {"Ta–Ta": 2.86}}}, "its_electrons": {"method": "r²SCAN", "percent_reflected_at_0.15_eV_below_the_Fermi_level_at_it_and_0.15_eV_above": [57, 56, 55], "least_and_most_Bader_charge_e": {"between_the_crystals": {"Ta": [-0.21, 0.13]}, "in_the_lower_crystal": {"Ta": 0.0}}}, "structure": {"repeat_in_the_plane_A": [[4.6737, 0.0, 0.0], [0.0, 5.4804, 0.0]], "lower_crystal": {"fills_the_heights_below_A": 4.278, "vectors_A": [[-4.6737, 0.0, 0.0], [0.0, -5.4804, 0.0], [2.3369, -1.4947, 0.7046]], "atoms_A": [["Ta", 3.505, 4.858, 6.744]]}, "atoms_between_A": [["Ta", 1.168, 3.866, 4.629], ["Ta", 3.505, 2.368, 5.337], ["Ta", 1.168, 0.878, 6.049], ["Ta", 3.505, 4.863, 6.759], ["Ta", 1.168, 3.367, 7.455], ["Ta", 3.505, 1.882, 8.153], ["Ta", 1.168, 0.38, 8.855], ["Ta", 3.505, 4.373, 9.551], ["Ta", 1.168, 2.889, 10.29], ["Ta", 3.505, 1.382, 10.909], ["Ta", 1.168, 5.411, 11.757], ["Ta", 3.505, 3.851, 12.259], ["Ta", 1.168, 2.446, 13.405], ["Ta", 3.505, 0.861, 13.525], ["Ta", 3.505, 3.601, 14.861], ["Ta", 1.168, 5.186, 14.981], ["Ta", 3.505, 1.111, 16.126], ["Ta", 1.168, 2.671, 16.629], ["Ta", 3.505, 4.123, 17.477], ["Ta", 1.168, 0.149, 18.096], ["Ta", 3.505, 1.632, 18.834], ["Ta", 1.168, 3.12, 19.53], ["Ta", 3.505, 4.622, 20.233], ["Ta", 1.168, 0.627, 20.931], ["Ta", 3.505, 2.123, 21.627], ["Ta", 1.168, 3.618, 22.337], ["Ta", 3.505, 5.109, 23.048], ["Ta", 1.168, 1.126, 23.757]], "upper_crystal": {"fills_the_heights_above_A": 24.108, "vectors_A": [[4.6737, 0.0, 0.0], [0.0, 5.4804, 0.0], [-2.3369, 1.4947, 0.7046]], "atoms_A": [["Ta", 1.168, 0.623, 20.937]]}}, "notes_on_the_results": {"doubts": ["In the transmission's longer slab r²SCAN leaves a force of 0.10 eV/Å on a relaxed atom."]}, "run_times": ["r²SCAN relaxation between two leads, in our DFT code (48 atoms): 101 s on 16 vCPUs (AMD EPYC).", "r²SCAN transmission in our DFT code (70 atoms): 466 s on 16 vCPUs (AMD EPYC).", "PBEsol transmission in our DFT code (70 atoms): 649 s on 16 vCPUs (Intel Xeon 6975P-C).", "LAK transmission in our DFT code (70 atoms): 574 s on 16 vCPUs (AMD EPYC).", "PBEsol+SOC transmission in our DFT code (70 atoms): 142 s on one H100."]}